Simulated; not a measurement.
{"material": "amorphous SiO₂/largely crystalline HfO₂ with an oxide layer of 50% Dy and 50% Gd", "family": "dipole layers between amorphous silica and largely crystalline hafnia", "design": {"dopant": "Dy", "codopant": "Gd", "share": 50}, "added_cations_1e14_per_cm2": {"Dy": 3.63, "Gd": 3.63}, "method": "Learned potentials made this structure. NEP89 quenched the two films, and PET-MAD relaxed them, and then, with every mass set to 25 u, melted the middle of the stack at 5000 K, held it at 3200 K for 4.5 ps, cooled it to 1400 K in 9 ps and then to 100 K, and relaxed it. r²SCAN in VASP at 420 eV (PAW, Γ point, dipole correction) then relaxed it for up to 12 steps, towards 0.12 eV/Å. Atoms tagged 0 stayed where the potentials put them, and those tagged 2 moved as one body. A threshold shift is the vacuum step of a blank, which is the same stack with a layer of HfO₂, less this stack's. The learned potential is poor for open 4f shells, so it melted Y in place of Dy, and only the DFT relaxation tells the two apart. There Dy is trivalent, with its 4f electrons held in the core, so their levels are left out of the gap. The learned potential is poor for open 4f shells, so it melted Y in place of Gd, and only the DFT relaxation tells the two apart. There Gd is trivalent, with its 4f electrons held in the core, so their levels are left out of the gap. Our DFT code has no PAW file of Eu, Gd or Yb with 4f in the core, so VASP calculated these cells. The undoped ones are our DFT code's.", "check_against_measurements": "This method missed its check: for six elements, differences between mean shifts were 0.32 V off, where 0.25 was allowed and predicting no change gives 0.44. That supports a large change's direction, and not its size. The other quantities are unchecked. Measured with Dy alone, in other stacks: about −0.25 V from a 1 nm cap, of which an unknown share reached the interface (Van Elshocht et al., Journal of Vacuum Science and Technology B 27, 209, 2009). Measured with Gd alone, in other stacks: about −0.35 V from a cap of unknown dose, though +0.11 V without the gate's silicon overlayer (Caraveo-Frescas et al., Applied Physics Letters, 2012).", "limits": "There is no silicon channel, gate metal or fixed charge, and the layer was put at the interface by hand. The potentials have no explicit long-range electrostatics. PET-MAD's energies favour large dipoles more than r²SCAN's do, so it probably exaggerates differences between layers. The slab's free faces can set its gap. The melt's height is fixed by an assumed volume for each oxide, which the added thickness mostly repeats.", "note": "This is one small glass. Its step scatters from glass to glass by 0.6 to 1.2 V, depending on the layer, so only the mean of many is a prediction. A state's shares are of its weight inside VASP's PAW spheres, and another division would give other shares.", "caution": "Some of these results are doubtful; see the notes after them.", "zero_of_the_shifts": "The blank only adds HfO₂ to HfO₂, which should shift nothing, yet its vacuum step lies 0.26 ± 0.05 V from that of the stack with no layer, for an unknown cause. So the zero of these shifts is unsure by about that much, and those from the blank were mostly more negative than the measured ones.", "threshold_shift_of_all_cells_V": {"mean": -0.397, "standard_error": 0.07, "cells": 128, "mean_from_the_stack_with_no_layer": -0.133}, "r2SCAN": {"vacuum_step_hafnia_less_silica_eV": 0.118, "slab_gap_eV": 4.023, "highest_filled_state_shares": {"O": 0.89, "Si": 0.0, "Hf": 0.07, "Gd": 0.0, "Dy": 0.03}, "lowest_empty_state_shares": {"O": 0.5, "Si": 0.28, "Hf": 0.02, "Gd": 0.17, "Dy": 0.03}, "threshold_shift_V": -1.394, "largest_force_left_eV_per_angstrom": 0.205, "dopants": {"Dy": {"effective_coordination_number": 5.06, "oxygen_bond_angstrom": 2.248, "share_of_its_oxygens_on_Si": 0.36, "share_of_its_oxygens_on_Hf": 0.77}, "Gd": {"effective_coordination_number": 5.11, "oxygen_bond_angstrom": 2.265, "share_of_its_oxygens_on_Si": 0.63, "share_of_its_oxygens_on_Hf": 0.53}}, "Si_O_Si_bridges": 40, "oxygens_on_one_Si": 16, "O_O_bonds": 0}, "structure_from_the_learned_potentials": {"cell_angstrom": [10.5, 10.5, 29.0], "elements": "O O O O O O Si O Si Si Si O O O O O Si Si Si O O O O O O Si Si Si O O O Si O O O O Si O O O O Si O O O O Si Si O O Si Si O O Si O O O O O Si Si Si Si O O O Si O O O Si O O Hf O O Hf Hf Hf O O O Hf O O O O Hf O O O Hf O O Hf O O O O Hf O Hf O O Hf O O O O O O Hf Hf Hf O Hf Hf O O O Hf Hf O Hf O O O Hf O Hf O O O O O O O O Hf Hf O O Hf O Gd O O O Gd O O Gd O Dy Gd O Dy Dy Dy O O O O", "tags": "01000110010010111010110110011101111010000110111101110000110000011010101022221112112112212212212122211122122221112211111112221112121121212122221111111111111111111111", "positions_angstrom": [[2.609, 7.785, 8.101], [6.607, 6.122, 12.128], [5.663, 5.964, 8.318], [4.306, 8.141, 6.152], [8.296, 1.01, 5.989], [9.439, 7.556, 14.415], [8.227, 9.838, 11.234], [8.242, 5.737, 7.313], [5.286, 4.387, 8.251], [10.225, 4.834, 11.454], [10.488, 8.053, 6.266], [6.395, 3.799, 7.242], [6.149, 2.175, 12.147], [2.153, 3.563, 5.532], [5.016, 3.892, 9.781], [1.352, 9.854, 9.131], [3.52, 4.239, 10.397], [8.825, 5.439, 5.826], [1.299, 8.243, 8.901], [3.838, 4.085, 7.589], [4.893, 0.783, 10.26], [3.264, 5.83, 10.266], [0.274, 1.742, 5.822], [8.442, 0.121, 12.622], [4.369, 5.335, 14.194], [6.728, 1.001, 6.319], [0.624, 3.317, 6.067], [8.404, 9.536, 16.616], [7.682, 6.83, 9.635], [9.654, 10.032, 10.448], [6.477, 1.127, 7.947], [5.86, 0.155, 9.129], [1.414, 0.411, 13.286], [7.099, 10.104, 10.063], [1.006, 3.184, 14.485], [6.797, 8.0, 7.336], [0.771, 3.302, 9.183], [1.538, 8.068, 5.748], [9.853, 0.628, 8.017], [2.889, 5.972, 6.077], [6.051, 10.086, 5.895], [2.2, 6.573, 11.266], [0.518, 1.81, 9.875], [4.785, 4.361, 5.172], [9.011, 2.229, 14.562], [2.286, 3.45, 9.722], [5.078, 0.988, 11.882], [0.078, 0.309, 9.399], [9.567, 6.902, 5.528], [10.24, 4.286, 9.933], [10.205, 6.292, 15.063], [7.778, 6.772, 11.256], [9.976, 4.324, 5.497], [4.895, 9.647, 8.217], [7.15, 6.618, 8.13], [6.222, 2.207, 5.335], [8.516, 10.178, 18.118], [1.263, 7.541, 10.35], [7.487, 4.775, 5.063], [0.604, 3.731, 7.621], [3.409, 4.463, 6.055], [5.507, 8.925, 6.898], [6.265, 3.812, 5.622], [9.927, 3.437, 14.124], [2.941, 7.258, 12.482], [0.049, 7.833, 7.918], [9.127, 5.948, 11.623], [2.859, 7.511, 6.517], [1.198, 5.388, 11.813], [9.984, 9.557, 5.917], [8.017, 8.3, 11.749], [9.77, 0.587, 6.41], [8.765, 3.711, 21.923], [1.772, 8.962, 21.93], [7.016, 10.376, 22.408], [3.516, 1.316, 23.937], [10.479, 4.948, 20.286], [3.376, 1.348, 17.439], [1.642, 3.53, 19.615], [5.267, 2.463, 23.511], [0.296, 7.953, 19.318], [6.971, 2.439, 19.531], [3.521, 9.007, 23.888], [3.363, 10.118, 13.971], [10.042, 3.52, 12.427], [1.769, 6.24, 22.12], [7.018, 6.567, 23.932], [8.643, 4.787, 18.227], [7.017, 5.126, 22.406], [1.768, 3.712, 21.925], [7.385, 10.01, 15.416], [5.27, 3.709, 21.924], [3.517, 10.375, 22.411], [8.431, 7.188, 19.204], [8.767, 8.96, 21.926], [5.141, 4.509, 15.88], [0.019, 6.567, 23.934], [5.266, 0.989, 22.122], [7.018, 1.317, 23.932], [1.965, 8.717, 14.568], [10.251, 6.177, 18.68], [3.488, 6.015, 16.505], [8.766, 2.464, 23.508], [3.519, 3.758, 23.882], [4.914, 0.36, 17.97], [1.77, 7.711, 23.512], [1.768, 0.99, 22.122], [0.017, 1.318, 23.935], [3.519, 6.565, 23.933], [1.88, 0.015, 18.14], [3.725, 3.208, 16.453], [3.666, 5.016, 20.216], [0.018, 10.377, 22.41], [3.518, 5.126, 22.406], [8.825, 9.046, 19.841], [3.443, 10.284, 20.385], [5.333, 3.533, 19.801], [3.11, 6.999, 14.504], [6.938, 4.919, 20.3], [4.607, 8.362, 14.643], [1.4, 2.632, 17.652], [5.268, 7.712, 23.508], [1.768, 2.463, 23.51], [0.017, 9.008, 23.886], [3.779, 6.199, 18.552], [5.549, 7.273, 18.649], [5.464, 4.713, 18.053], [8.768, 0.987, 22.12], [1.818, 9.289, 19.768], [5.266, 8.961, 21.923], [8.549, 3.575, 19.847], [7.108, 9.917, 20.332], [5.268, 6.238, 22.118], [3.506, 2.602, 19.298], [7.015, 9.009, 23.882], [3.418, 0.676, 15.516], [7.018, 3.76, 23.884], [10.299, 2.498, 19.608], [0.015, 3.759, 23.881], [0.017, 5.127, 22.407], [8.768, 7.712, 23.511], [8.768, 6.239, 22.12], [10.459, 10.292, 20.207], [7.103, 6.238, 17.954], [9.43, 4.9, 14.618], [10.473, 0.952, 18.016], [6.561, 6.015, 15.982], [9.903, 10.006, 16.116], [3.571, 1.188, 12.442], [5.606, 4.263, 12.714], [5.474, 10.325, 12.975], [1.283, 6.026, 14.682], [1.785, 2.363, 12.546], [6.149, 3.313, 14.654], [6.759, 7.86, 14.75], [7.129, 1.289, 14.056], [10.331, 6.249, 16.684], [5.176, 9.368, 19.476], [1.845, 4.334, 16.279], [10.448, 9.576, 14.071], [3.105, 7.93, 19.107], [1.721, 5.195, 18.412], [3.576, 3.779, 11.927], [7.84, 8.006, 16.769]]}, "structure_after_r2SCAN": {"cell_angstrom": [10.5, 10.5, 29.0], "elements": "O O O O O O Si O Si Si Si O O O O O Si Si Si O O O O O O Si Si Si O O O Si O O O O Si O O O O Si O O O O Si Si O O Si Si O O Si O O O O O Si Si Si Si O O O Si O O O Si O O Hf O O Hf Hf Hf O O O Hf O O O O Hf O O O Hf O O Hf O O O O Hf O Hf O O Hf O O O O O O Hf Hf Hf O Hf Hf O O O Hf Hf O Hf O O O Hf O Hf O O O O O O O O Hf Hf O O Hf O Gd O O O Gd O O Gd O Dy Gd O Dy Dy Dy O O O O", "tags": "01000110010010111010110110011101111010000110111101110000110000011010101022221112112112212212212122211122122221112211111112221112121121212122221111111111111111111111", "positions_angstrom": [[2.609, 7.785, 8.101], [6.584, 6.424, 12.184], [5.663, 5.964, 8.318], [4.306, 8.141, 6.152], [8.296, 1.01, 5.989], [9.238, 7.797, 14.239], [8.205, 10.007, 11.22], [8.242, 5.737, 7.313], [5.286, 4.387, 8.251], [10.129, 4.892, 11.413], [10.488, 8.053, 6.266], [6.395, 3.799, 7.242], [5.995, 2.369, 12.109], [2.153, 3.563, 5.532], [4.995, 3.928, 9.783], [1.347, 9.864, 9.124], [3.498, 4.302, 10.385], [8.825, 5.439, 5.826], [1.292, 8.256, 8.89], [3.838, 4.085, 7.589], [4.849, 0.888, 10.193], [3.244, 5.892, 10.239], [0.274, 1.742, 5.822], [8.348, 0.357, 12.571], [4.22, 5.607, 14.1], [6.728, 1.001, 6.319], [0.624, 3.317, 6.067], [8.22, 9.765, 16.458], [7.646, 6.896, 9.635], [9.651, 10.143, 10.466], [6.477, 1.127, 7.947], [5.825, 0.19, 9.124], [1.269, 0.656, 13.23], [7.072, 10.193, 10.051], [0.83, 3.436, 14.492], [6.797, 8.0, 7.336], [0.744, 3.342, 9.188], [1.538, 8.068, 5.748], [9.853, 0.628, 8.017], [2.889, 5.972, 6.077], [6.051, 10.086, 5.895], [2.132, 6.591, 11.225], [0.535, 1.849, 9.848], [4.785, 4.361, 5.172], [8.826, 2.489, 14.656], [2.253, 3.533, 9.715], [4.962, 1.148, 11.816], [0.096, 0.35, 9.4], [9.567, 6.902, 5.528], [10.152, 4.288, 9.908], [10.037, 6.56, 14.879], [7.778, 6.953, 11.261], [9.976, 4.324, 5.497], [4.895, 9.647, 8.217], [7.15, 6.618, 8.13], [6.222, 2.207, 5.335], [8.209, 10.534, 17.895], [1.163, 7.515, 10.302], [7.487, 4.775, 5.063], [0.604, 3.731, 7.621], [3.409, 4.463, 6.055], [5.507, 8.925, 6.898], [6.265, 3.812, 5.622], [9.758, 3.65, 14.124], [2.824, 7.372, 12.395], [0.049, 7.833, 7.918], [9.09, 6.058, 11.578], [2.859, 7.511, 6.517], [1.148, 5.36, 11.738], [9.984, 9.557, 5.917], [8.073, 8.469, 11.708], [9.77, 0.587, 6.41], [8.46, 4.292, 21.707], [1.467, 9.544, 21.714], [6.71, 10.957, 22.192], [3.21, 1.898, 23.721], [10.167, 5.504, 20.087], [3.073, 1.806, 17.294], [1.338, 4.034, 19.478], [4.962, 3.044, 23.295], [-0.021, 8.501, 19.024], [6.684, 2.985, 19.372], [3.216, 9.589, 23.672], [3.22, 10.363, 13.914], [9.852, 3.627, 12.42], [1.463, 6.822, 21.904], [6.713, 7.148, 23.716], [8.395, 5.288, 18.029], [6.712, 5.707, 22.19], [1.463, 4.294, 21.709], [7.164, 10.177, 15.274], [4.965, 4.29, 21.708], [3.212, 10.956, 22.195], [8.142, 7.657, 19.101], [8.462, 9.541, 21.71], [4.932, 4.835, 15.806], [-0.286, 7.148, 23.718], [4.961, 1.57, 21.906], [6.712, 1.899, 23.716], [1.821, 8.969, 14.454], [9.97, 6.688, 18.472], [3.232, 6.402, 16.354], [8.461, 3.045, 23.292], [3.214, 4.339, 23.666], [4.631, 0.91, 17.865], [1.464, 8.293, 23.296], [1.463, 1.571, 21.906], [-0.288, 1.899, 23.719], [3.214, 7.146, 23.717], [1.56, 0.505, 17.942], [3.444, 3.601, 16.306], [3.415, 5.567, 20.05], [-0.288, 10.958, 22.194], [3.213, 5.707, 22.19], [8.526, 9.53, 19.662], [3.125, 10.809, 20.176], [5.018, 4.02, 19.643], [2.956, 7.27, 14.421], [6.647, 5.488, 20.057], [4.431, 8.634, 14.52], [1.123, 3.11, 17.547], [4.963, 8.294, 23.292], [1.462, 3.044, 23.294], [-0.288, 9.59, 23.67], [3.491, 6.704, 18.395], [5.242, 7.781, 18.439], [5.14, 5.166, 17.925], [8.462, 1.568, 21.904], [1.516, 9.792, 19.566], [4.961, 9.542, 21.707], [8.264, 4.106, 19.664], [6.82, 10.454, 20.126], [4.963, 6.819, 21.902], [3.201, 3.13, 19.159], [6.71, 9.59, 23.666], [3.246, 1.014, 15.394], [6.712, 4.341, 23.668], [9.994, 3.028, 19.462], [-0.291, 4.341, 23.665], [-0.288, 5.709, 22.191], [8.463, 8.294, 23.295], [8.463, 6.82, 21.904], [10.153, 10.81, 19.993], [6.802, 6.659, 17.909], [9.257, 5.144, 14.514], [10.125, 1.451, 17.839], [6.298, 6.354, 15.905], [9.706, 10.246, 15.963], [3.428, 1.306, 12.302], [5.556, 4.522, 12.701], [5.368, 10.499, 12.903], [1.099, 6.302, 14.438], [1.69, 2.612, 12.566], [5.974, 3.583, 14.653], [6.59, 8.064, 14.588], [6.951, 1.516, 14.046], [10.245, 6.557, 16.49], [4.888, 9.862, 19.316], [1.584, 4.776, 16.198], [10.302, 9.798, 13.961], [2.785, 8.42, 18.933], [1.469, 5.681, 18.297], [3.544, 3.907, 11.926], [7.732, 8.219, 16.632]]}, "notes_on_the_results": {"known_limit": "Where our DFT code holds a lanthanide's 4f shell in the core, it uses pslibrary's PAW files with an added f projector. That projector was set by agreement with VASP, so a repeat in VASP isn't wholly independent. "}, "run_times": ["melt and quench of 2 cells with the learned potential PET-MAD, 64 runs (164 atoms): 2,118 to 5,476 s each on 4 vCPUs (AMD EPYC, Intel Xeon).", "r²SCAN relaxation in VASP, 128 runs (164 atoms): 1,031 to 5,583 s each on 16 vCPUs (AMD EPYC, Intel Xeon).", "HSE06 single point in VASP, 4 runs (164 atoms): 1,487 to 2,239 s each on 16 vCPUs (AMD EPYC)."]}